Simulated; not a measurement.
{"formula": "Ca2CoCu3Ge4", "space_group": "P-4m2", "property": "Bader charges", "method": {"name": "r²SCAN, with Bader's analysis of the density", "program": "our DFT code", "known_error": "In our tests on over 100 crystals, our DFT code's and VASP's mean charges of an element differed by 0.01 e in the median, and by about 0.3 e at most, in perchlorates, where our DFT code's match a calculation with all the electrons."}, "notes": ["Sites are numbered by element in the order of the structure's list, and are given only where an element's atoms differ by 0.05 e or more.", "A Bader charge is not an oxidation state: in a salt it's usually smaller, and in an alloy it also counts how the atoms share the space.", "Our own script averages the atoms' charges, and gives any maximum of the density on a bond between two like atoms of a non-metal or metalloid to those atoms.", "Electrons between the atoms, as in an electride, count as an atom's unless the density has a maximum there.", "The remaining notes are on the crystal's structure and ground state.", "r²SCAN puts the magnetic metals Cr, Fe and Co too low in energy beside many of their compounds, so one that has been made can seem unstable, most of all where that element is among its competing phases.", "r²SCAN can give a metal moments that are too large, or that the real one lacks, and can choose the wrong order."], "structure": {"cell": {"a": 4.096, "c": 10.194}, "sites": [["Ca", "2g", 0, 0.5, 0.2448], ["Co", "1a", 0, 0, 0], ["Cu", "1b", 0.5, 0.5, 0], ["Cu", "2g", 0, 0.5, 0.6361], ["Ge", "1c", 0.5, 0.5, 0.5], ["Ge", "1d", 0, 0, 0.5], ["Ge", "2g", 0, 0.5, 0.8728]], "relaxed_in": "r²SCAN", "starting_structure": "a calculated one from the Alexandria database"}, "values": {"mean_charges_e": {"Ca": 1.4, "Co": -0.07, "Cu": -0.3, "Ge": -0.46}, "charges_of_unlike_sites_e": {"Cu1": -0.21, "Cu2": -0.35, "Ge1": -0.29, "Ge2": -0.29, "Ge3": -0.63}, "mean_basin_volumes_Å3": {"Ca": 13.5, "Co": 15.0, "Cu": 15.7, "Ge": 20.5}}, "ground_state": {"method": "r²SCAN", "program": "our DFT code", "energy_above_hull_meV_per_atom": 50, "magnetic_order": "antiferromagnetic"}, "run_times": {"this_property": ["Our DFT code, r²SCAN single point with Bader charges (20 atoms, 288 k-points, spin-polarised): 2.0 min on 16 vCPUs (AMD EPYC)."]}}